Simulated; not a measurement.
{"property": "formation energy and charge levels of a defect in a 2D semiconductor or insulator", "host": "monolayer MoSSe (Janus 2H)", "formula": "MoSSe", "defect": "Sb on a site of S", "symbol": "Sb_S", "series": ["Atoms on a site of S, in monolayer MoSSe, with what is put in changing", "Monolayers with Sb on the site of an anion, with the host changing"], "method": "Plane-wave PAW DFT in our DFT code, on a free-standing monolayer that repeats only in its plane, with no symmetry and no vibrations. r²SCAN+rVV10 made 61 rough relaxations in a cell of 48 sites at one k-point, from different sites, remade bonds, random moves and net spins, and from the lowest neutral shapes among 120 relaxations in a learned potential. The search had no starts from the learned potential PET-MAD. In 3,051 other cases its starts gave a neutral form over 0.1 eV (4% of a typical gap) below the other first starts' in 1.0%, and such a form of another defect in 2.4%. That test covered only neutral states. r²SCAN+rVV10 relaxed the lowest few at each charge in the main cell of 108 sites at Γ, and HSE06, which has no dispersion here, relaxed the lowest few of those, and each charge's shape at the next. r²SCAN+rVV10 also tried HSE06's lowest. rev-vdW-DF2 relaxed only r²SCAN+rVV10's lowest, or failing that HSE06's. Each of these three functionals has its own lattice, which is held. Forces were brought under 0.025 eV/Å. The charges from −2 to +2 were tried. The screened hybrid is a single point on HSE06's structure. It is r²SCAN with a share of exact exchange that follows the sheet's calculated screening, from 6% at short range to 100% at long range. Spin–orbit coupling is only in the values that name it, which are single points with any moment along the normal. Each listed charge's lowest state in the main cell was tested by our DFT code's search for lower electronic states. A charged cell is corrected to a lone defect by our own form of the dielectric-slab correction (after Komsa and others, Phys. Rev. X 4, 031044), with r²SCAN+rVV10's static polarisabilities and the far atoms' potentials.", "lab_check_and_known_error": "This kind missed its lab check for levels, sites and ionisation energies, and passed it for the type of doping. The levels were measured by tunnelling in Mo and W dichalcogenides on substrates, while these sheets are free, and are themselves uncertain by 0.1 to 0.35 eV. With spin–orbit shifts added, HSE06's one-electron levels missed 21 measured depths by 0.30 eV on average (14% of the gap, against a mark of 10%), mostly by being shallower, and ordered 87% of clearly different pairs rightly. Its charge transition levels missed 12 by 0.29 eV (15%), the screened hybrid's by 0.27 (14%), and both ordered only 55% rightly. HSE06 had the measured type of doping in 24 of 26 cases, and the site, shape or spin in 10 of 14, some of them measured on thicker crystals, and two hosts' ionisation energies missed by 3% on average. Before doubtful measurements were set aside those were 25 of 29, 10 of 15 and, for three hosts, 6%. No formation energy was checked against a measurement. In r²SCAN+rVV10, and mostly in Mo and W dichalcogenides, a cell about twice as large moved formation energies and levels by 0.02 eV on average (under 1% of the mean energy or gap), though a shallow carrier's can move by 0.2. In that functional VASP repeated 49 formation energies to 0.02 eV on average (0.7% of their mean size), and 99 levels to under 0.01 eV (0.3% of the gap). In 59 cases from across this kind, a search with three times the starts found an HSE06 state that was over 0.1 eV lower (4% of a typical gap) at 10 of 195 charges, by up to 0.85 eV, though at none in a Mo or W dichalcogenide.", "definitions": "A defect counts as named while its guests stay near their sites and no other atom leaves its own by most of a bond. Other defects of the same atoms, such as swaps, weren't searched in full. Charge transition levels are thermodynamic, between the lowest shapes and spins found at each charge, and include the weakly screened energy of charging a sheet in vacuum. Of the band gaps, only the screened hybrid's and G₀W₀'s have that energy too, so a level just beyond another method's edge (a negative depth) can be inside a free sheet's gap. The screened hybrid's depths can be a few tenths of an eV too large, as its gap is mostly wider than G₀W₀'s and lacks spin–orbit coupling. A substrate or a dielectric would narrow the gap, and make donors and acceptors shallower. A carrier spreads over the cell if its mean weight on the outer half of the atoms is over 60% of that on all. A charge that is only such a carrier isn't counted, and a method that doesn't hold a charge has no value for its levels. A defect that is positive at mid-gap acts as a donor, and one that is negative as an acceptor, while a neutral one may still be a deep trap. There two charges are given where a level lies within 0.1 eV, and a neutral defect's spread carrier counts as given up. The screening length is 2π times the in-plane polarisability. One-electron levels are Kohn–Sham eigenvalues above that method's valence band, aligned by the far atoms with no charge correction. They're among the ten bands on either side of the last filled one, less those that spread over the cell. Without spin or spin–orbit coupling each holds two electrons. HSE06's solid reservoirs have r²SCAN+rVV10's cells, which are scaled to its own minimum unless they hold layers, chains or molecules. In a limit that is rich in one of the host's elements, the monolayer sets the other's, and no further compound is considered. A method in which the monolayer is unstable against its elements has no such limits. Heights count from the bent sheet, and nearest atoms are in Å from the defect's middle, with z along the normal. Moments are Hirshfeld's. A small v is a vacancy.", "notes": ["At the charge +2, HSE06 didn't hold a further hole at the defect.", "At the charge -2, r²SCAN+rVV10 didn't hold a further electron at the defect.", "In HSE06 the charge +1 is stable over less than 0.15 eV, which is within the method's error."], "host_values": {"vacuum": "Energies count from the mean of the two faces' vacuum levels. In HSE06 that of the S face, at positive z, lies 0.78 eV above the Se face's.", "lattice_constants_Å": {"HSE06": [3.215], "r²SCAN+rVV10": [3.237], "rev-vdW-DF2": [3.236]}, "bonds_in_HSE06_Å": {"Mo–S": [2.4], "Mo–Se": [2.5]}, "band_gap_eV": {"HSE06": 2.1, "screened hybrid": 2.59, "r²SCAN+rVV10": 1.67, "rev-vdW-DF2": 1.61, "r²SCAN+rVV10 with spin–orbit coupling": 1.6, "G₀W₀ from r²SCAN, on HSE06's structure": 2.33}, "valence_band_from_the_vacuum_eV": {"HSE06": -6.07, "screened hybrid": -6.33, "r²SCAN+rVV10": -5.88, "rev-vdW-DF2": -5.86, "r²SCAN+rVV10 with spin–orbit coupling": -5.82}, "static_screening_length_in_r²SCAN+rVV10_Å": 46.3, "formation_energy_eV_per_formula_unit": {"HSE06": -2.58, "r²SCAN+rVV10": -2.38, "rev-vdW-DF2": -2.23}}, "formation_energy_when_neutral_eV": {"from solid Sb (R-3m) and α-S": {"HSE06": 2.43, "r²SCAN+rVV10": 2.48, "rev-vdW-DF2": 2.36}}, "charge_with_the_Fermi_level_at_mid_gap": {"HSE06": "-1", "screened hybrid": "-1", "r²SCAN+rVV10": "-1", "rev-vdW-DF2": "-1"}, "charges_stable_within_the_gap": {"HSE06": [1, 0, -1], "screened hybrid": [1, 0, -1]}, "charge_transition_levels": [{"transition": "(+1/0)", "from_the_vacuum_eV": {"HSE06": -6.06, "screened hybrid": -6.03, "r²SCAN+rVV10": -6.04, "rev-vdW-DF2": -6.03, "r²SCAN+rVV10 with spin–orbit coupling": -6.04}, "above_the_valence_band_eV": {"HSE06": 0.01, "screened hybrid": 0.3, "r²SCAN+rVV10": -0.16, "rev-vdW-DF2": -0.17, "r²SCAN+rVV10 with spin–orbit coupling": -0.23}, "below_the_conduction_band_eV": {"HSE06": 2.1, "screened hybrid": 2.29, "r²SCAN+rVV10": 1.83, "rev-vdW-DF2": 1.78, "r²SCAN+rVV10 with spin–orbit coupling": 1.83}}, {"transition": "(0/-1)", "from_the_vacuum_eV": {"HSE06": -5.19, "screened hybrid": -5.16, "r²SCAN+rVV10": -5.18, "rev-vdW-DF2": -5.18, "r²SCAN+rVV10 with spin–orbit coupling": -5.16}, "above_the_valence_band_eV": {"HSE06": 0.88, "screened hybrid": 1.17, "r²SCAN+rVV10": 0.7, "rev-vdW-DF2": 0.68, "r²SCAN+rVV10 with spin–orbit coupling": 0.65}, "below_the_conduction_band_eV": {"HSE06": 1.23, "screened hybrid": 1.42, "r²SCAN+rVV10": 0.97, "rev-vdW-DF2": 0.93, "r²SCAN+rVV10 with spin–orbit coupling": 0.94}}], "agreement_of_the_methods": "HSE06, r²SCAN+rVV10 and rev-vdW-DF2 agree on the sign of the formation energy from the elements, and span 0.12 eV, or 5% of the largest. HSE06, screened hybrid, r²SCAN+rVV10 and rev-vdW-DF2 agree on its charge at mid-gap. From the vacuum, the 4 functionals' (+1/0) levels span 0.03 eV, or 1% of HSE06's gap. From the vacuum, the 4 functionals' (0/-1) levels span 0.03 eV, or 1% of HSE06's gap.", "states": [{"charge": 1, "method": "HSE06", "net_spin_μB": 2, "structure": "One Sb lies 0.60 Å outwards from a site of S, with 3 Mo at 2.83 Å.", "largest_moments_μB": ["Sb 0.44", "Mo 0.27", "Mo 0.27", "Mo 0.27", "Mo 0.06", "Mo 0.06", "Mo 0.06"], "Bader_charges_e": ["Sb +0.34"], "one_electron_levels_in_the_gap_eV": {"HSE06": ["0.59 (×2): down, empty, 49% on Mo, 21% on Sb, 15% on S, 15% on Se"], "r²SCAN+rVV10 with spin–orbit coupling": ["0.12: empty", "0.25: empty"]}, "charge_correction_eV": 0.77, "nearest_atoms": ["Sb 0.00 0.00 2.19", "Mo 0.00 -1.85 0.06", "Mo -1.61 0.93 0.06", "Mo 1.60 0.92 0.06", "S -1.60 2.77 1.60", "S 1.60 -2.77 1.59", "S 1.59 2.77 1.59", "S -3.20 0.00 1.60", "S -1.61 -2.77 1.60", "Se 0.00 0.00 -1.60", "S 3.20 -0.01 1.59"], "next_states_found": [{"higher_by_eV": {"HSE06": 0.07}, "net_spin_μB": 0, "structure": "One Sb lies 0.60 Å outwards from a site of S, with 3 Mo at 2.80, 2.82 and 2.84 Å. Its moments are opposed (a broken-symmetry state), so this isn't a true gap between multiplets."}]}, {"charge": 0, "method": "HSE06", "net_spin_μB": 1, "structure": "One Sb lies 0.53 Å outwards and 0.05 Å sideways from a site of S, with 3 Mo at 2.74, 2.79 and 2.81 Å.", "largest_moments_μB": ["Mo 0.31", "Mo 0.22", "Sb 0.20", "Mo -0.06", "Mo 0.05"], "Bader_charges_e": ["Sb +0.22"], "one_electron_levels_in_the_gap_eV": {"HSE06": ["0.07: up, filled, 65% on Mo, 14% on Se, 13% on S, 8% on Sb", "0.12: down, filled, 58% on Mo, 14% on S, 14% on Se, 13% on Sb", "0.80: down, empty, 50% on Mo, 21% on Sb, 15% on S, 14% on Se"], "r²SCAN+rVV10 with spin–orbit coupling": ["0.07 (×2): filled", "0.37: empty"]}, "nearest_atoms": ["Sb 0.00 0.00 2.14", "Mo 1.58 1.03 0.08", "Mo -1.61 1.02 0.08", "Mo -0.02 -1.84 0.10", "Se -0.01 0.04 -1.54", "S -3.20 0.05 1.60", "S 3.17 0.05 1.60", "S -1.61 2.86 1.60", "S 1.60 -2.76 1.62", "S 1.59 2.87 1.61", "S -1.63 -2.77 1.62"]}, {"charge": -1, "method": "HSE06", "net_spin_μB": 0, "structure": "One Sb lies 0.46 Å outwards from a site of S, with 3 Mo at 2.74 Å.", "Bader_charges_e": ["Sb +0.11"], "one_electron_levels_in_the_gap_eV": {"HSE06": ["0.29 (×2): filled, 55% on Mo, 16% on Sb, 15% on S, 14% on Se"], "r²SCAN+rVV10 with spin–orbit coupling": ["0.19 (×2): filled", "0.31 (×2): filled"]}, "charge_correction_eV": 0.73, "nearest_atoms": ["Sb 0.00 0.00 2.09", "Mo -1.65 0.95 0.11", "Mo 0.00 -1.90 0.11", "Mo 1.65 0.95 0.11", "Se 0.00 0.00 -1.50", "S 1.62 -2.80 1.62", "S 1.62 2.81 1.62", "S -3.24 0.00 1.62", "S -1.62 2.81 1.62", "S 3.24 0.00 1.62", "S -1.62 -2.80 1.62"]}], "run_times": ["r²SCAN+rVV10 single point in our DFT code (48 atoms): 18 s on 4 vCPUs (AMD EPYC).", "r²SCAN+rVV10 rough relaxations of the search, up to eight in turn, in our DFT code, 15 runs (48 atoms): 31 to 1,614 s each on 4 vCPUs (AMD EPYC 9755).", "relaxations with a learned potential, and not DFT (48 atoms): 5 s on one shared H100.", "r²SCAN+rVV10 single point in our DFT code, 5 runs (108 atoms): 32 to 131 s each on 16 vCPUs (AMD EPYC, AMD EPYC 9755).", "r²SCAN+rVV10 relaxation in our DFT code, 6 runs (108 atoms): 80 to 436 s each on 16 vCPUs (AMD EPYC 9755, Intel Xeon 6975P-C).", "HSE06 single point in our DFT code (108 atoms): 18 s on one H200.", "HSE06 relaxation in our DFT code, 6 runs (108 atoms): 12 to 36 s each on one H100.", "HSE06 search for a lower electronic state in our DFT code, 3 runs (108 atoms): 33 to 49 s each on one H100.", "r²SCAN+rVV10 search for a lower electronic state in our DFT code, 4 runs (108 atoms): 341 to 1,344 s each on 16 vCPUs (AMD EPYC 9755, Intel Xeon 6975P-C).", "screened hybrid single point in our DFT code (108 atoms): 24 s on one H200.", "screened hybrid single point with a search for a lower electronic state in our DFT code, 3 runs (108 atoms): 37 to 95 s each on one H100.", "rev-vdW-DF2 single point in our DFT code (108 atoms): 30 s on 16 vCPUs (AMD EPYC).", "rev-vdW-DF2 relaxation with a search for a lower electronic state in our DFT code, 3 runs (108 atoms): 122 to 343 s each on 16 vCPUs (AMD EPYC 9755).", "r²SCAN+rVV10 spin–orbit single point in our DFT code (108 atoms): 14 s on one H200.", "r²SCAN+rVV10 spin–orbit single point with a search for a lower electronic state in our DFT code, 3 runs (108 atoms): 18 to 82 s each on one H100."]}